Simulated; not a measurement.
{"formula": "Ag5Co3F12", "space_group": "P-62m", "property": "orbital make-up of the electronic states", "method": {"name": "r²SCAN+U (U = 2.3 eV on Co), with Löwdin's projections of the states", "program": "our DFT code", "known_error": "In our tests on eleven compounds of Cr to Ni, VASP's U, which acts on other orbitals than our DFT code's, gave the d states 1 to 9 points more of the valence edge, in one made the lowest empty state another band's, and moved the d states' centre up by up to 0.4 eV and the anion's p down by up to 0.6 in the five where those were compared, while another choice of orbitals often changes a share by 10 to 60% of itself."}, "notes": ["Our DFT code projects the states on free atoms' orbitals, made orthogonal by Löwdin's method, and our own script averages over energy, so counts and shares are approximate.", "A shell's centre is the mean energy of the middle 80% of its filled states, over all its element's atoms, and its marks are the means around their 10% and 90% points. Its count includes its share of the bonds, so a formally empty shell has one too.", "What a shell has below the lowest energy that is counted, as in the 2s bands of N, O and F, is left out, so its count can be short.", "Energies are from the Fermi level, and states are counted down to −12 eV. A shell may have gaps between its marks, so its centre is a mean and needn't be a level. Weight in a distant band can pull a mark far out, and the centre too.", "The U lowers the filled states of the shell that it acts on and raises the empty ones, so these figures depend on its size.", "Densities of states are of both spins, and are converged to about 5%, except beside narrow peaks and in dips. Those at the Fermi level are averaged over about 0.1 eV, so beside a steep edge they take in its tail.", "The rest of the states lies in shells that aren't named, such as most elements' outer s, or in no orbital, as between the atoms. Most metals' empty p shells aren't projected on, so their neighbours' counts and shares take in part of that weight.", "The remaining notes are on the crystal's structure and ground state.", "r²SCAN+U can choose the wrong magnetic order, or give one to a crystal that really has none."], "caution": "The crystal's structure or ground state is in some doubt; see the notes after the results.", "values": {"filled_shells": {"Ag 4d": {"electrons_per_atom": 9.9, "centre_eV": -0.97, "lower_mark_eV": -2.8, "upper_mark_eV": -0.4}, "Co 3d": {"electrons_per_atom": 7.0, "centre_eV": -3.2, "lower_mark_eV": -6.1, "upper_mark_eV": -0.5}, "F 2p": {"electrons_per_atom": 5.7, "centre_eV": -4.11, "lower_mark_eV": -5.7, "upper_mark_eV": -1.7}}, "states_at_the_fermi_level_per_eV_per_atom": 0.6, "mean_states_per_eV_per_atom_in_ranges_from_the_fermi_level": {"−1.5 to 0 eV": 1.78, "−0.3 to 0 eV": 0.74, "0 to 0.3 eV": 0.17, "0 to 1.5 eV": 0.034}, "shares_at_the_fermi_level_percent": {"Co 3d": 61, "Ag 4d": 21, "F 2p": 17, "the rest": 1}, "states_at_the_fermi_level_per_eV_per_atom_of_its_element": {"Ag 4d": 0.5, "Co 3d": 2.42, "F 2p": 0.17}}, "structure": {"cell": {"a": 9.888, "c": 3.153}, "sites": [["Ag", "2c", "1/3", "2/3", 0], ["Ag", "3f", 0.2783, 0, 0], ["Co", "3g", 0.658, 0, 0.5], ["F", "3f", 0.5292, 0, 0], ["F", "3f", 0.7923, 0, 0], ["F", "6k", 0.2174, 0.4455, 0.5]], "relaxed_in": "r²SCAN+U (U = 2.3 eV on Co)", "starting_structure": "a calculated one from the Alexandria database"}, "ground_state": {"method": "r²SCAN+U", "program": "our DFT code", "energy_above_hull_meV_per_atom": 11, "magnetic_order": "ferromagnetic", "kind_of_order_is_decided_in_this_method": false}, "notes_on_the_results": {"notes": ["Within 1.5 eV of the Fermi level the density of states, per eV and atom and averaged over about 0.1 eV, is highest (2.98) at −1.00 eV. It stays above half of that from −1.18 to −0.33 eV. Within 1.5 eV of the Fermi level it is lowest (0.000) at +1.00 eV.", "The remaining notes are on the crystal's structure and ground state.", "The magnetic order is undecided, since the lowest states are too close to rank with confidence.", "The electrons with a U may settle in several states, and this is the lowest that a search found in this cell.", "The crystal comes out as a metal with its U, which suits insulators: a U favours moments, and an order of charges or orbitals that would open a gap can be missed."]}, "run_times": {"this_property": ["Our DFT code, r²SCAN+U single point with density of states (20 atoms, 176 k-points, 1,344-point k-mesh for the density of states, spin-polarised): 8.1 min on 16 vCPUs (AMD EPYC)."]}}